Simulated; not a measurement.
{"formula": "C6H12N10O3", "space_group": "P-1", "property": "Bader charges", "method": {"name": "r²SCAN+rVV10, with Bader's analysis of the density", "program": "our DFT code", "known_error": "In our tests on over 100 crystals, our DFT code's and VASP's mean charges of an element differed by 0.01 e in the median, and by about 0.3 e at most, in perchlorates, where our DFT code's match a calculation with all the electrons."}, "notes": ["Sites are numbered by element in the order of the structure's list, and are given only where an element's atoms differ by 0.05 e or more.", "A Bader charge is not an oxidation state: in a salt it's usually smaller, and in an alloy it also counts how the atoms share the space.", "Our own script averages the atoms' charges, and gives any maximum of the density on a bond between two like atoms of a non-metal or metalloid to those atoms.", "The remaining notes are on the crystal's structure and ground state.", "In a crystal of molecules, the gap in r²SCAN+rVV10 was typically 35 to 45% narrower than by G₀W₀ in our tests."], "caution": "The crystal's structure or ground state is in some doubt; see the notes after the results.", "structure": {"cell": {"a": 5.471, "b": 8.903, "c": 12.302, "alpha": 93.16, "beta": 77.69, "gamma": 75.37}, "sites": [["C", "2i", 0.0853, 0.281, 0.4278], ["C", "2i", 0.1028, 0.1193, 0.5642], ["C", "2i", 0.2025, 0.6459, 0.0813], ["C", "2i", 0.0812, 0.7509, 0.9077], ["C", "2i", 0.2758, 0.6816, 0.4306], ["C", "2i", 0.2524, 0.8641, 0.9006], ["H", "2i", -0.1081, 0.8121, 0.8947], ["H", "2i", 0.1186, 0.4183, 0.3004], ["H", "2i", 0.1377, 0.9785, 0.6886], ["H", "2i", 0.2341, 0.8431, 0.3107], ["H", "2i", 0.3022, 0.9241, 0.1286], ["H", "2i", 0.1725, 0.6525, 0.8426], ["H", "2i", 0.4026, 0.6501, 0.0621], ["H", "2i", 0.3851, 0.2572, 0.2918], ["H", "2i", 0.4446, -0.0022, 0.2042], ["H", "2i", 0.4146, 0.9472, 0.581], ["H", "2i", 0.3773, 0.4812, 0.5871], ["H", "2i", 0.402, 0.3678, 0.6992], ["O", "2i", 0.3031, 0.9465, 0.2073], ["O", "2i", 0.2986, 0.9178, 0.9863], ["O", "2i", 0.3334, 0.8917, 0.8013], ["N", "2i", 0.0771, 0.6004, 0.1719], ["N", "2i", 0.037, 0.6926, 0.0159], ["N", "2i", 0.1472, 0.8033, 0.3841], ["N", "2i", 0.1952, 0.3233, 0.9334], ["N", "2i", 0.1627, 0.6374, 0.5255], ["N", "2i", 0.1689, 0.3779, 0.8403], ["N", "2i", 0.2057, 0.3241, 0.3339], ["N", "2i", 0.2237, 0.1592, 0.4692], ["N", "2i", 0.2204, 1.0014, 0.6115], ["N", "2i", 0.4823, 0.3915, 0.6215]], "relaxed_in": "r²SCAN+rVV10", "starting_structure": "a measured one from the Crystallography Open Database"}, "values": {"mean_charges_e": {"C": 1.4, "H": 0.44, "O": -1.28, "N": -0.99}, "charges_of_unlike_sites_e": {"C1": 1.72, "C2": 1.77, "C3": 1.06, "C4": 0.3, "C5": 1.78, "C6": 1.81, "H1": 0.14, "H2": 0.47, "H3": 0.51, "H4": 0.56, "H5": 0.64, "H6": 0.08, "H7": 0.2, "H8": 0.51, "H9": 0.63, "H10": 0.51, "H11": 0.51, "H12": 0.5, "N1": -0.75, "N2": -0.86, "N3": -1.38, "N4": -0.08, "N5": -1.31, "N6": -0.15, "N7": -1.32, "N8": -1.31, "N9": -1.34, "N10": -1.36}, "mean_basin_volumes_Å3": {"C": 5.9, "H": 3.3, "O": 17.6, "N": 14.9}}, "ground_state": {"method": "r²SCAN+rVV10", "program": "our DFT code", "energy_above_hull_meV_per_atom": 129, "magnetic_order": "none"}, "notes_on_the_results": {"notes": ["The remaining notes are on the crystal's structure and ground state.", "The crystal's relaxation moved far from the starting structure.", "Its cell's b ends 7% shorter than in the measured structure from which it began. The calculation leaves out thermal and zero-point expansion."]}, "run_times": {"this_property": ["Our DFT code, r²SCAN+rVV10 single point with Bader charges (62 atoms, 84 k-points): 43 s on 16 vCPUs (AMD EPYC)."]}}